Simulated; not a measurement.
{"property": "binding energies and charge levels of a defect pair", "host": "SiGe, ordered as zinc blende (the real alloy is random)", "formula": "SiGe", "space_group": "F-43m", "defect": "C on a site of Si next to Sn on a site of Ge", "symbol": "C_Si–Sn_Ge", "method": "The defects' values and the gaps are calculated by DFT, and not measured. The main ones are the hybrid HSE06's, with r²SCAN's beside them where those were obtained. The program is the DFT code, a plane-wave PAW code, at 420 eV, with one mean-value k-point in each supercell. In every functional the cell is held at r²SCAN's lattice, and the host's sites and the distances between them are r²SCAN's. At each charge r²SCAN relaxed many starts in the small cell (sites, bonds made or broken, spins and random moves), and the best of those in the main cell. HSE06 then relaxed the best few at the charges that might be stable, with further starts where a carrier might settle on one atom. In the main cell the lowest states' energies add r²SCAN's change from that k-point to a 2×2×2 mesh. Charged cells have Kumagai and Oba's correction (Phys. Rev. B 89, 195205), by our own code, with the static permittivity. Band edges are the perfect crystal's in the same functional, a hybrid's from a coarse mesh plus r²SCAN's change to a fine one, and they aren't shifted to the measured gap. As a check of the size, r²SCAN's lowest structures were relaxed again in the large cell. There is no spin–orbit coupling, dispersion term or vibrational energy. Each run's spin is collinear and fixed. Open shells with no net spin were tried only on dangling bonds in a covalent crystal, or where some moments had turned over by themselves. Holes on separate anions were mostly tried only with parallel spins, so their net spin is undecided.", "known_error": "Against 60 measured levels of pairs, most of them in Si and none a deep one in an oxide, this method's HSE06 missed by 0.09 eV on average and by at most 0.42, so close levels or spins may be in the wrong order, and 14 of the 60 came out metastable or at or beyond a band's edge. Against 18 measured binding energies HSE06 missed by 0.21 eV on average and by at most 0.74, nearly always binding too strongly. Other functionals' values weren't checked against measurements. Levels in wide-gap oxides and nitrides are probably less sure, since they move with the share of exact exchange. The large cell moved about 95% of r²SCAN's levels and bindings by 0.09 eV or less, though it tends to move a layered host's further. Searching 61 defects again, with three times the random moves, found a lower state in HSE06 for 5 of them, by 0.2 to 0.5 eV, and at 7 of 183 stable charges.", "definitions": "The two parts are nearest neighbours of their kinds of site, and an interstitial lies beside its partner or on an atom beside it. A binding energy is the separate parts' energy less the pair's, so it's positive where they attract. At a fixed charge the parts share it in the cheapest way that their counted states allow, which may leave a hole (h⁺) or an electron (e⁻) to the crystal. At a given Fermi level each has its own stable charge, and electrons come and go at that level. A neutral defect is the lowest of its neutral state and its charged ones with their carriers given to the crystal, at the band's edge or self-trapped. Each charge has the lowest sites, shape and spin that were found for it, so a level may join states on unlike sites. Levels are thermodynamic. Stable charges, structures and unlabelled values are HSE06's. A level at or just beyond an edge is of a localised state, and may lie inside the real gap, above all where HSE06's is too narrow. Another functional's values are for the same charges, from its own valence band, and may lie outside its own gap. They're left out where no such state was obtained in it, or its lowest isn't counted. A state isn't counted if a carrier has over 30% of its weight spread on the far half of the atoms, so shallow, hydrogen-like levels are missing, and such a donor or acceptor shows as charged across the gap. Nor is one in which the host breaks down at an extreme charge, by joining its anions with more holes than the parts bring or by further atoms leaving their sites, though most that have a milder charge's shape do count, as do most pairs with v_O at +2. Such states weren't searched in full. A state's energy is its cell's less the perfect cell's, with its electrons exchanged at the valence band's top and no reservoir for its atoms. Its nearest atoms are in Å from its middle. An atom's moment is the spin in its share of the cell, which can be a neighbour's dangling bond's. A small v is a vacancy.", "notes_with_values_in_HSE06_unless_they_name_another_method": ["Some of these results are doubtful; see the notes after them."], "band_gap_eV": {"HSE06": 1.1, "r2SCAN": 0.77}, "binding_energies": {"at_fixed_charge": [{"reaction": "C_Si(0) + Sn_Ge(0) → C_Si–Sn_Ge(0)", "binding_eV": {"HSE06": 0.35, "r2SCAN": 0.37, "r2SCAN_in_the_large_cell": 0.36}}], "by_fermi_level_in_HSE06": [{"fermi_level": "the valence band's top", "reaction": "C_Si(0) + Sn_Ge(0) → C_Si–Sn_Ge(0)", "binding_eV": {"HSE06": 0.35}}, {"fermi_level": "mid-gap", "reaction": "C_Si(0) + Sn_Ge(0) → C_Si–Sn_Ge(0)", "binding_eV": {"HSE06": 0.35}}, {"fermi_level": "the conduction band's bottom", "reaction": "C_Si(0) + Sn_Ge(0) → C_Si–Sn_Ge(0)", "binding_eV": {"HSE06": 0.35}}], "between_neutral_defects_in_HSE06": {"binding_eV": {"HSE06": 0.35}, "with_their_carriers_in_the_crystal": []}, "further_apart_in_r2SCAN": {"charge": 0, "about": "Some pairings beyond nearest neighbours, on the nearest pair's kinds of site, each relaxed once at its spin, with no search. A negative energy means that it's bound more strongly.", "pairings": [{"sites_apart_Å": 4.6, "energy_above_the_nearest_pair_eV": {"r2SCAN": 0.4}}]}}, "stable_charges_in_HSE06": [0], "charge_transition_levels": [], "parts_alone": {"C_Si": {"stable_charges_in_HSE06": [0], "charge_transition_levels": []}, "Sn_Ge": {"stable_charges_in_HSE06": [0], "charge_transition_levels": []}}, "states": [{"method": "HSE06, with r²SCAN's change to the finer mesh in its energy", "charge": 0, "stable_for_fermi_levels_eV": [0.0, 1.1], "net_spin_μB": 0, "structure": "One C lies on a 4-fold site of Si, with 3 Ge at 2.07 Å and 1 Sn at 2.25 Å. One Sn lies on a 4-fold site of Ge, with 1 C at 2.25 Å and 3 Si at 2.58 Å. Those two atoms are 2.25 Å apart.", "energy_eV": {"HSE06": -1344.637}, "of_which_Kumagai_Oba_correction_eV": 0, "nearest_atoms": ["C 0.65 0.65 0.65", "Sn -0.65 -0.65 -0.65", "Ge 1.81 1.81 -0.61", "Ge -0.61 1.81 1.81", "Ge 1.81 -0.61 1.81", "Si 0.65 -2.22 -2.22", "Si -2.22 -2.22 0.65", "Si -2.22 0.65 -2.22"]}], "search": {"charges_tried": [-2, -1, 0, 1, 2], "r2SCAN_relaxations_in_the_small_cell": 178, "r2SCAN_relaxations_in_the_main_cell": 12, "HSE06_relaxations": 1}, "host_crystal": {"lattice": "relaxed in r²SCAN", "primitive_cell_Å": ["2.7725 -2.7725 0.0000", "-2.7725 0.0000 -2.7724", "2.7725 2.7725 0.0000"], "atoms_Å": ["Ge 2.7725 2.7725 0.0000", "Si 1.3863 -1.3863 -1.3862"], "static_permittivity_in_r2SCAN_xx_yy_zz": [13.0, 13.0, 13.0], "supercells": {"small": {"atoms": 64, "nearest_image_Å": 11.1}, "main": {"atoms": 216, "nearest_image_Å": 16.6, "matrix": [[3, 6, 3], [3, 0, 3], [3, 0, -3]], "k_point": [0.23, -0.23, -0.25]}, "large": {"atoms": 512, "nearest_image_Å": 22.2}}}, "notes_on_the_results": {"notes_with_values_in_HSE06_unless_they_name_another_method": ["C_Si–Sn_Ge(0) is metastable: in r²SCAN the same atoms are 0.84 eV lower as another defect, which isn't counted and wasn't itself searched. There: One C lies on a 4-fold site of Ge, with 3 Si at 1.98 Å and 1 Sn at 2.31 Å. One Sn lies 0.31 Å from a 4-fold site of Si, with 1 C at 2.31 Å and 3 Ge at 2.62 Å. Those two atoms are 2.31 Å apart.", "C_Si(0) is metastable: in r²SCAN the same atoms are 0.65 eV lower as another defect, which isn't counted and wasn't itself searched. There: One Ge lies 0.33 Å from a 4-fold site of Si, with 1 C at 2.15 Å and 3 Ge at 2.49 Å. One C lies on a 4-fold site of Ge, with 3 Si at 2.00 Å and 1 Ge at 2.15 Å. Those two atoms are 2.15 Å apart.", "Sn_Ge(0) is metastable: in r²SCAN the same atoms are 0.19 eV lower as another defect, which isn't counted and wasn't itself searched. There: One Si lies on a 4-fold site of Ge, with 3 Si at 2.35 Å and 1 Sn at 2.54 Å. One Sn lies on a 4-fold site of Si, with 1 Si at 2.54 Å and 3 Ge at 2.58 Å. Those two atoms are 2.54 Å apart."]}, "run_times": ["search of many r²SCAN relaxations, four at a time, in the small cell, 7 runs (64 atoms): 428 to 1,120 s each on 16 vCPUs (AMD EPYC).", "r²SCAN relaxation, in the main cell, 14 runs: 5 to 9 s each on one H100.", "HSE06 band edges, in the primitive cell (2 atoms): 12 s on 32 vCPUs (AMD EPYC).", "r²SCAN band edges, in the primitive cell, 2 runs (2 atoms): 7 to 19 s each on 32 vCPUs (AMD EPYC).", "HSE06 relaxation, in the main cell, 2 runs: 10 to 12 s each on one H100.", "r²SCAN single point, in the main cell on 2×2×2 k-points, 6 runs: 7 to 13 s each on one H100.", "r²SCAN single point, in the main cell: 4 s on one H100.", "r²SCAN relaxation, in the large cell, 2 runs: 13 to 15 s each on one H100."]}